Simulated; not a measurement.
{"property": "migration barrier of a dopant or an impurity", "host": "ZnS", "host_structure": "zinc-blende", "guest": "Ca", "defect": "interstitial Ca", "charge": 2, "unpaired_electrons": 0, "choice_of_charge": "Only this charge was tried. It needn't be the stable one at a given Fermi level.", "definition": "The highest point of the lowest path that was found on which the guest can travel without end in at least one direction, counted from the defect's lowest form (a form is a relaxed local minimum), at a fixed charge and spin. As for diffusion in equilibrium, the path needn't pass through that form, though a guest that starts there has to get out of it first. The guest may take a host atom's site while that atom stays beside it (within 3.3 Å for the lowest form, unless the path has a lower one, and about 4.7 Å on the way, or 0.3 Å more in the larger cell). It leaves out the energy to form the defect, and any trapping at others.", "method": "Plane-wave PAW DFT in our DFT code, on the host's r²SCAN lattice, with the supercell fixed and all atoms free. Forms were relaxed from many starts and joined by climbing-image elastic bands, in r²SCAN at 420 eV, in 64 sites with 2×2×2 k-points. The search then went on from its low forms and hops in 216 sites with one mean-value k-point. In all it took 49 relaxations and 20 bands in r²SCAN. r²SCAN's barrier is from single points on the deciding structures, at 520 eV with 2×2×2 k-points. HSE06's adds to each of those the change from r²SCAN to HSE06 in the 64-site cell, where both relaxed the forms and the bands. HSE06 had no search of its own. The barrier has no spin polarisation. Single points at 420 eV, with the searches' k-points, then tested the lowest form and the highest saddle against r²SCAN's triplet and, if that lay under 2.5 eV above, against a start with opposite spins. Warnings about magnetism can come from those. A charged cell has a uniform background, and no correction, which would nearly cancel in a barrier. There is no zero-point, thermal, spin–orbit or added dispersion term.", "known_errors": "Against measured barriers of interstitials, r²SCAN missed 13 in covalent semiconductors, mostly silicon, by 0.11 eV on average (at worst 0.75 too low); 5 of H, Li and He in TiO₂, SnO₂ and In₂O₃ by 0.42 eV on average (at worst 1.15 too low); and 10 loosely measured ones, most in nitrides, by 0.43 eV on average (at worst 1.15 too low). HSE06 did about as well. None was of a halogen or in HfO₂, ZrO₂ or Al₂O₃, and a measured barrier can include trapping or be along a harder direction. The search can miss a lower form or path. A second one, with other random starts and twice the effort, moved 3 of 97 barriers by over 0.1 eV. VASP, on the same structures, came within 0.02 eV of 18 r²SCAN barriers of closed-shell defects in hosts with a gap, on average, and 0.11 at worst.", "migration_barrier_eV": {"r2SCAN": 0.8, "HSE06": 0.79}, "r2SCAN_barrier_is_for_travel": "in all three dimensions", "directions": {"about": "These are r²SCAN's as relaxed, and those by extent count from form A. Directions and planes are in the conventional cell, and stand for their equivalents, which together may span more dimensions than one path does. All but the lowest had a lighter search, and so are upper bounds.", "r2SCAN_barriers_by_extent_of_travel_eV": {"in all three dimensions": 0.8}}, "path": {"about": "Structures and energies here are r²SCAN's as relaxed, before the final single points, and energies count from form A. A letter stands for all of a form's copies by symmetry, and a hop may be taken either way. Up to five of the lowest forms are listed, with those on the path. Other atoms than those named may lie well off their sites.", "forms": {"A": {"r2SCAN_energy_eV": 0.0, "is": "Ca between the sites. Nearest to the guest are 6 S at 2.70 to 2.71 Å and 4 Zn at 2.71 Å."}, "B": {"r2SCAN_energy_eV": 0.53, "is": "Ca between the sites. Nearest to the guest are 4 S at 2.49 Å and 6 Zn at 2.96 Å."}, "C": {"r2SCAN_energy_eV": 0.78, "is": "Ca 0.6 Å from a site of Zn, with a displaced Zn atom 2.9 Å from it. Nearest to the guest are 1 S at 2.50 Å, 3 S at 2.70 to 2.71 Å and 1 Zn at 2.85 Å."}}, "hops": [{"hop": 1, "between": ["A", "C"], "largest_moves": "Ca by 2.2 Å and Zn by 2.1 Å", "r2SCAN_energies_along_it_eV": [0.0, 0.04, 0.09, 0.21, 0.47, 0.7, 0.8, 0.78], "is_the_highest": true}], "a_sequence_of_hops_that_repeats": [1, 1], "at_the_highest_saddle": "Nearest to the guest are 3 S at 2.50 to 2.67 Å, 1 Zn at 2.85 Å and 1 S at 2.95 Å."}, "r2SCAN_as_relaxed_by_sites_in_the_supercell_eV": {"64": 0.85, "216": 0.8, "64, for the larger cell's form and saddle": 0.85}, "structures": {"about": "The cells are the host's r²SCAN ones. The atoms are those within 4.5 Å of the guest, in Å from it, as r²SCAN relaxed them. The saddle needn't lie beside the lowest form.", "space_group": "F-43m (216)", "conventional_cell_ang": [[5.389, 0.0, 0.0], [0.0, 5.389, 0.0], [0.0, 0.0, 5.389]], "supercell_ang": [[0.0, -16.167, 0.0], [-16.167, 0.0, 0.0], [0.0, 0.0, -16.167]], "lowest_form": ["Ca 0.00 0.00 0.00", "S 2.70 0.00 0.00", "S 0.00 0.00 -2.70", "S -0.01 2.70 0.00", "S -2.70 0.00 0.00", "S 0.00 0.00 2.70", "S 0.00 -2.71 0.00", "Zn 1.55 1.57 1.56", "Zn 1.57 -1.56 -1.57", "Zn -1.56 -1.57 1.56", "Zn -1.58 1.55 -1.57"], "highest_saddle": ["Ca 0.00 0.00 0.00", "S 1.87 -1.17 -1.17", "S -1.49 -0.68 2.11", "S -1.49 2.11 -0.68", "Zn -1.24 1.81 1.81", "S 1.22 1.89 1.90", "Zn 0.12 -2.27 -2.27", "Zn -2.77 -2.11 0.63", "Zn -2.77 0.63 -2.11", "S -1.29 -0.72 -3.35", "S -1.29 -3.35 -0.72", "Zn 2.89 0.61 -2.23", "Zn 2.89 -2.24 0.61", "Zn 0.03 3.36 -2.09", "Zn 0.03 -2.09 3.37", "S 1.37 1.95 -3.39", "S 1.37 -3.39 1.95", "S -4.04 -0.73 -0.73", "Zn 2.68 3.30 0.58", "Zn 2.68 0.58 3.30"]}, "warnings_in_any_run_including_those_set_aside": {"cutoff_below_recommended": "The cutoff of 420 eV is below the recommended 500 eV.", "neb_end_point": "The last end point is at least 0.675 eV higher than another geometry on the same side of the energy maximum, so the barrier from this end point is underestimated.", "lost_moment": "An atom or the cell lost its initial magnetic moment."}, "run_times": ["a first look at one charge, with several r²SCAN relaxations side by side, in our DFT code (65 atoms): 328 s on 16 vCPUs (AMD EPYC).", "a stretch of the search, which is many r²SCAN relaxations and elastic bands, in our DFT code, 2 runs (65 to 217 atoms): 3,183 to 3,943 s each on 16 vCPUs (AMD EPYC).", "r²SCAN single point, in our DFT code, 2 runs (65 atoms): 47 to 48 s each on 16 vCPUs (AMD EPYC).", "r²SCAN single point, at the higher cutoff and on the finer mesh, in our DFT code, 4 runs (217 atoms): 236 to 377 s each on 16 vCPUs (AMD EPYC).", "relaxations in r²SCAN and then in HSE06, in our DFT code (65 atoms): 192 s on 16 vCPUs (AMD EPYC).", "elastic bands in r²SCAN and then in HSE06, with their ends' relaxations, in our DFT code, 3 runs (65 atoms): 712 to 941 s each on 16 vCPUs (AMD EPYC).", "HSE06 single point, in our DFT code (65 atoms): 120 s on 16 vCPUs (AMD EPYC).", "r²SCAN single points that test a closed shell against spin-polarised states, in our DFT code, 3 runs (65 to 217 atoms): 117 to 534 s each on 16 vCPUs (AMD EPYC, Intel Xeon)."]}